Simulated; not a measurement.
{"formula": "BaN", "space_group": "C2/m", "property": "relaxed structure and formation energy", "method": {"name": "r²SCAN+rVV10", "program": "dft", "known_error": "On layered crystals in our tests, it missed measured formation enthalpies by 0.08 eV per atom and volumes by 1.9% on average. Its competing phases and elements may have used any of our builds. Put on one zero, their energies agreed within 0.13 meV per atom in nine of ten, but about one magnetic run in fifty ended in another state."}, "notes": ["A learned potential took the relaxation's first steps, and DFT finished it. No distortion of lower symmetry was looked for, except any that an order of spins or orbitals brings, so the crystal may be unstable against one.", "The hull is built from a list of measured and predicted phases of these elements, in the same method. Most of those were relaxed by a learned potential and then loosely by DFT, which in a few left the potential's cell as it was.", "The states at the Fermi level are averaged over about 0.1 eV.", "The formation energy is relative to bcc Ba and N₂ molecules."], "caution": "Some of these results are doubtful; see the notes after them.", "values": {"formation_energy_eV_per_atom": -0.647, "energy_above_hull_meV_per_atom": 63, "cohesive_energy_eV_per_atom": 4.16, "band_gap_eV": 0.0, "states_at_fermi_level_per_eV_per_atom": 0.68, "unenhanced_sommerfeld_coefficient_mJ_per_K2_per_mol_of_atoms": 1.6, "density_g_per_cm3": 4.27, "volume_Å3_per_atom": 29.41, "magnetic_order": "ferromagnetic", "kind_of_order_is_decided_in_this_method": false, "net_moment_μB_per_formula_unit": 0.31, "dimensions_of_bonding": 2, "is_polar": false, "nearest_neighbours_Å": {"N–N": 1.31, "Ba–N": 2.57}, "neighbours": {"Ba": "5 N (1 at 2.57, 2 at 2.76 and 2 at 2.87 Å)", "N": "1 N at 1.31 Å and 5 Ba (1 at 2.57, 2 at 2.76 and 2 at 2.87 Å)"}, "shortest_distances_of_other_pairs_Å": {"Ba–Ba": 3.73}, "lowest_mixture_of_other_formulas": [{"formula": "Ba12N7", "space_group": "P2/m", "share_of_atoms": 0.559, "formation_energy_eV_per_atom": -0.672, "structure_is_from": "our own calculations"}, {"formula": "BaN2", "space_group": "C2/c", "share_of_atoms": 0.441, "formation_energy_eV_per_atom": -0.758, "structure_is_from": "the Materials Project"}], "energy_above_that_mixture_meV_per_atom": 63}, "structure": {"cell": {"a": 7.99, "b": 4.017, "c": 8.07, "beta": 114.69}, "sites": [["Ba", "4i", 0.2268, 0, 0.2018], ["N", "4i", 0.4481, 0, 0.045]], "relaxed_in": "r²SCAN+rVV10", "before_relaxation": {"source": "a calculated one from the Alexandria database", "space_group": "P-1", "cell": {"a": 4.119, "b": 4.565, "c": 7.656, "alpha": 79.31, "beta": 75.69, "gamma": 63.51}, "sites": [["Ba", "2i", 0.2244, 0.2395, 0.2949], ["N", "2i", 0.4449, 0.6469, 0.4592]]}}, "notes_on_the_results": {"notes": ["The crystal's relaxation began in space group P-1 with 4 atoms in the primitive cell, and ended within 0.03 Å of the higher symmetry of space group C2/m.", "Through its 5 N, Ba shares a face with 1 Ba, edges with 6 Ba, and corners with 4 Ba (Ba–N–Ba 110°).", "The strongest bonds, judged by their lengths, form layers, and the shortest contact between those is Ba–Ba at 4.97 Å.", "Another structure of this formula, one built by analogy with a form of SrN, in space group C2/m too but with its atoms arranged differently, lies 41 meV per atom below the crystal. That structure has a formation energy of −0.688 eV per atom and 24.0 Å³ per atom, and is listed with 8 atoms in its primitive cell. On its own mesh of k-points, that structure's gap is 0.7 eV in r²SCAN+rVV10 (a full calculation may find another magnetic order, and a gap that differs by about 1 eV).", "The magnetic order is undecided, since no order with opposed spins was tried. DFT often gives a metal weak moments that the real one lacks, so this one's may not be real."]}, "run_times": {"relaxation_and_ground_state": ["The learned potential PET-MAD, first guess at the structure, which DFT may not use (4 atoms): 18 s on 4 vCPUs (AMD EPYC).", "r²SCAN+rVV10 single point, 2 runs (4 atoms): 13 s (90 k-points, spin-polarised) and 27 s (288 k-points, light settings) on 4 vCPUs (Intel Xeon).", "r²SCAN+rVV10 single point, 2 runs (4 atoms, 288 k-points, spin-polarised, light settings): 6 to 17 s each on 16 vCPUs (Intel Xeon).", "r²SCAN+rVV10 relaxation, 4 runs (4 atoms): from 12 s (360 k-points, 9 steps) to 2.0 min (2,016 k-points, spin-polarised, 9 steps) on 16 vCPUs (Intel Xeon), summing to 3.5 min.", "r²SCAN+rVV10 single point with band energies (4 atoms, 2,016 k-points, bands at 930 k-points, spin-polarised): 2.0 min on 16 vCPUs (Intel Xeon).", "Together these used 98 vCPU-minutes."]}}